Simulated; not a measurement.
{"formula": "C11H8N3NiS4", "space_group": "P-1", "property": "band gap", "method": {"name": "HSE06, without phonons or spin–orbit coupling", "program": "dft", "known_error": "In our tests on 44 magnetic insulators of 3d metals, HSE06 missed the measured gap, mostly an edge of absorption, by 0.7 eV on average, and was usually too wide."}, "notes": ["The least direct gap is taken within one spin.", "HSE06 can open a false gap in a magnetic chalcogenide, pnictide or intermetallic compound of V, Cr, Fe, Co or Ni that is really a metal, or make a real gap far too wide: in one of our tests three times the measured one.", "Coordinates of k are in the reciprocal axes of the conventional cell.", "The remaining notes are on the crystal's structure and ground state.", "r²SCAN+rVV10 can choose the wrong magnetic order, or give one to a crystal that really has none."], "caution": "The crystal's structure or ground state is in some doubt; see the notes after the results.", "structure": {"cell": {"a": 8.36, "b": 9.006, "c": 9.734, "alpha": 82.96, "beta": 77.79, "gamma": 82.31}, "sites": [["Ni", "1a", 0, 0, 0], ["Ni", "1g", 0, 0.5, 0.5], ["C", "2i", 0.0312, 0.092, 0.6842], ["C", "2i", 0.1372, 0.9627, 0.6887], ["C", "2i", 0.227, 0.9007, 0.5657], ["C", "2i", 0.248, 0.3225, 0.9635], ["C", "2i", 0.2653, 0.2681, 0.3622], ["C", "2i", 0.2846, 0.4703, 0.9423], ["C", "2i", 0.3294, 0.3034, 0.4709], ["C", "2i", 0.3475, 0.1593, 0.272], ["C", "2i", 0.3559, 0.2143, 0.8925], ["C", "2i", 0.4272, 0.5079, 0.8487], ["C", "2i", 0.4691, 0.6034, 0.2207], ["N", "2i", 0.3008, 0.8462, 0.4658], ["N", "2i", 0.4143, 0.0705, 0.1962], ["N", "2i", 0.4925, 0.2543, 0.8041], ["H", "2i", 0.0128, 0.1554, 0.5854], ["H", "2i", 0.1381, 0.2892, 0.0352], ["H", "2i", 0.2024, 0.5565, 0.9984], ["H", "2i", 0.3394, 0.0961, 0.9039], ["H", "2i", 0.3562, 0.5852, 0.2959], ["H", "2i", 0.4477, 0.2503, 0.4915], ["H", "2i", 0.4566, 0.6229, 0.8294], ["H", "2i", 0.4298, 0.8279, 0.248], ["S", "2i", 0.0761, 0.3584, 0.3331], ["S", "2i", 0.0782, 0.8425, 0.1636], ["S", "2i", 0.1607, 0.8669, 0.8509], ["S", "2i", 0.2237, 0.4344, 0.5769]], "relaxed_in": "r²SCAN+rVV10", "starting_structure": "a measured one from the Crystallography Open Database"}, "values": {"band_gap_eV": 1.07, "gap_type": "between opposite spins", "valence_top_at": "zone-boundary point k = (0, 0.5, 0.5)", "conduction_bottom_at": "zone-boundary point k = (0.5, 0, 0)", "least_direct_gap_eV": 1.68, "least_direct_gap_at": "zone-boundary point k = (0.5, 0, 0)", "sizes_of_the_largest_moments_within_atomic_spheres_μB": {"Ni": 0.34}}, "ground_state": {"method": "r²SCAN+rVV10", "program": "dft", "energy_above_hull_meV_per_atom": 280, "band_gap_eV": 0.42, "magnetic_order": "ferromagnetic", "kind_of_order_is_decided_in_this_method": false}, "notes_on_the_results": {"notes": ["The valence top is in the majority spin, and the conduction bottom in the other.", "The remaining notes are on the crystal's structure and ground state.", "Its volume ends 7% smaller than in the measured structure from which it began. The calculation leaves out thermal and zero-point expansion.", "The magnetic order is undecided, since the lowest states are too close to rank with confidence.", "The gap depends on the order: in r²SCAN+rVV10 and on the same k-points, another state, with opposed spins and no net moment, has a gap that is 0.08 eV wider."]}, "run_times": {"this_property": ["HSE06 single point with band energies (54 atoms, 12 k-points, bands at 6 k-points, spin-polarised): 84 s on 32 vCPUs (AMD EPYC)."]}}